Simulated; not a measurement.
{"formula": "BaNiF5", "space_group": "Immm", "property": "orbital make-up of the electronic states", "method": {"name": "r²SCAN+U (U = 2.4 eV on Ni), with Löwdin's projections of the states", "program": "our DFT code", "known_error": "In our tests on eleven compounds of Cr to Ni, VASP's U, which acts on other orbitals than our DFT code's, gave the d states 1 to 9 points more of the valence edge, in one made the lowest empty state another band's, and moved the d states' centre up by up to 0.4 eV and the anion's p down by up to 0.6 in the five where those were compared, while another choice of orbitals often changes a share by 10 to 60% of itself."}, "notes": ["Our DFT code projects the states on free atoms' orbitals, made orthogonal by Löwdin's method, and our own script averages over energy, so counts and shares are approximate.", "A shell's centre is the mean energy of the middle 80% of its filled states, over all its element's atoms, and its marks are the means around their 10% and 90% points. Its count includes its share of the bonds, so a formally empty shell has one too.", "What a shell has below the lowest energy that is counted, as in the 2s bands of N, O and F, is left out, so its count can be short.", "Energies are from the valence-band top, and states are counted down to −12 eV, or −17 for Ba 5p. A shell may have gaps between its marks, so its centre is a mean and needn't be a level. Weight in a distant band can pull a mark far out, and the centre too.", "The U lowers the filled states of the shell that it acts on and raises the empty ones, so these figures depend on its size.", "The shares of the highest filled and the lowest empty state are means over any states that are degenerate with them. Those within 0.3 eV can differ, since a flatter band nearby can outweigh that state.", "The rest of the states lies in shells that aren't named, such as most elements' outer s, or in no orbital, as between the atoms. Most metals' empty p shells aren't projected on, so their neighbours' counts and shares take in part of that weight.", "The empty d shell of Ba is projected on for the shares, and not for the counts.", "The d shell of Ba is wide enough to take in part of the neighbours' states, so its weight in the filled states can be too high.", "These states are calculated without spin–orbit coupling, which would split Ba 5p.", "The remaining notes are on the crystal's structure and ground state.", "In our tests on five chlorides and bromides, the gap in r²SCAN with a U was up to 1.5 eV too narrow. We have tested no fluoride, whose gap may be several eV too narrow.", "r²SCAN+U can choose the wrong magnetic order, or give one to a crystal that really has none."], "caution": "The crystal's structure or ground state is in some doubt; see the notes after the results.", "values": {"filled_shells": {"Ba 5p": {"electrons_per_atom": 6.0, "centre_eV": -8.95, "lower_mark_eV": -9.1, "upper_mark_eV": -8.0}, "Ni 3d": {"electrons_per_atom": 7.9, "centre_eV": -2.67, "lower_mark_eV": -4.6, "upper_mark_eV": -0.3}, "F 2p": {"electrons_per_atom": 5.7, "centre_eV": -1.99, "lower_mark_eV": -4.1, "upper_mark_eV": -0.5}}, "shares_within_0.3_eV_of_the_valence_band_top_percent": {"F 2p": 65, "Ni 3d": 33, "the rest": 1}, "shares_within_0.3_eV_of_the_conduction_band_bottom_percent": {"Ni 3d": 51, "F 2p": 46, "Ba 5d": 1, "the rest": 2}, "shares_of_the_highest_filled_state_percent": {"F 2p": 69, "Ni 3d": 29, "the rest": 2}, "shares_of_the_lowest_empty_state_percent": {"Ni 3d": 52, "F 2p": 45, "Ba 5d": 1, "the rest": 2}}, "structure": {"cell": {"a": 4.229, "b": 5.555, "c": 8.004}, "sites": [["Ba", "2a", 0, 0, 0], ["Ni", "2c", 0.5, 0.5, 0], ["F", "2d", 0.5, 0, 0.5], ["F", "8l", 0, 0.2355, 0.3472]], "relaxed_in": "r²SCAN+U (U = 2.4 eV on Ni)", "starting_structure": "a calculated one from the Alexandria database"}, "ground_state": {"method": "r²SCAN+U", "program": "our DFT code", "energy_above_hull_meV_per_atom": 31, "magnetic_order": "antiferromagnetic"}, "notes_on_the_results": {"notes": ["The highest energy at which Ba 5p holds most of the states is −8.67 eV, and the next band begins 3.55 eV above that.", "The remaining notes are on the crystal's structure and ground state.", "The crystal's relaxation moved far from the starting structure.", "The crystal's relaxation began in space group C2/c with 14 atoms in the primitive cell, and ended within 0.03 Å of the higher symmetry of space group Immm.", "The crystal lies 31 meV per atom above another structure of this formula, one built by analogy with a form of BaMnF₅, in space group P2_12_12_1.", "The electrons with a U may settle in several states, and this is the lowest that a search found in this cell."]}, "run_times": {"this_property": ["Our DFT code, r²SCAN+U single point with density of states, 2 runs (14 atoms, 6×6×6 k-mesh, 13×13×13 k-mesh for the density of states, spin-polarised): 2.6 to 2.7 min each on 16 vCPUs (AMD EPYC).", "Of these, the runs added for the analysis of the shells (methods run: r²SCAN+U) used 43 vCPU-minutes.", "Of these, the runs added for the analysis of the band edges (methods run: r²SCAN+U) used 41 vCPU-minutes.", "A calculation may also rest on runs that weren't added for it."]}}